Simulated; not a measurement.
{"formula": "Y2CrZnC", "space_group": "P4/mmm", "property": "relaxed structure and formation energy", "method": {"name": "r²SCAN", "program": "dft", "known_error": "On magnetic metals in our tests, it missed measured formation enthalpies by 0.08 eV per atom and volumes by 2% on average. Its competing phases and elements may have used any of our builds. Put on one zero, their energies agreed within 0.13 meV per atom in nine of ten, but about one magnetic run in fifty ended in another state."}, "notes": ["A learned potential took the relaxation's first steps, and DFT finished it. No distortion of lower symmetry was looked for, except any that an order of spins or orbitals brings, so the crystal may be unstable against one.", "The hull is built from a list of measured and predicted phases of these elements, in the same method. Most of those were relaxed by a learned potential and then loosely by DFT, which in a few left the potential's cell as it was.", "In our tests the cohesive energies of 22 transition metals missed by 0.4 eV per atom on average, and a compound carries its elements' errors in proportion.", "The states at the Fermi level are averaged over about 0.1 eV.", "Our list of phases has no other structure of this formula, so none was compared.", "r²SCAN puts the magnetic metals Cr, Fe and Co too low in energy beside many of their compounds, so one that has been made can seem unstable, most of all where that element is among its competing phases. In our tests, the formation energies of CoSb, Co₂P, Zr₂Co, HfCo₂, FeGe, FeSi and Cr₃Si lay about 0.1 to 0.2 eV per atom above measured ones, but those of Pt's alloys with Cr or Fe (CrPt₃, FePt, FePt₃ and Fe₃Pt) lay about as far below.", "r²SCAN can give a metal moments that are too large, or that the real one lacks, and can choose the wrong order."], "values": {"formation_energy_eV_per_atom": -0.342, "energy_above_hull_meV_per_atom": 18, "cohesive_energy_eV_per_atom": 4.5, "band_gap_eV": 0.0, "states_at_fermi_level_per_eV_per_atom": 0.31, "unenhanced_sommerfeld_coefficient_mJ_per_K2_per_mol_of_atoms": 0.72, "density_g_per_cm3": 5.27, "volume_Å3_per_atom": 19.37, "magnetic_order": "ferromagnetic", "kind_of_order_is_decided_in_this_method": true, "net_moment_μB_per_formula_unit": 2.39, "dimensions_of_bonding": 3, "is_polar": false, "nearest_neighbours_Å": {"Cr–C": 1.94, "Y–C": 2.5, "Y–Zn": 3.16}, "neighbours": {"Y": "2 C at 2.50 Å (180° apart), 4 Cr at 3.16 Å, 4 Zn at 3.16 Å and 4 Y at 3.53 Å", "Cr": "2 C at 1.94 Å (180° apart) and 8 Y at 3.16 Å", "Zn": "8 Y at 3.16 Å", "C": "2 Cr at 1.94 Å (180° apart) and 4 Y at 2.50 Å [CCr₂Y₄ octahedron]"}, "shortest_distances_of_other_pairs_Å": {"Cr–Zn": 3.53, "Cr–Cr": 3.89, "Zn–Zn": 3.89}, "lowest_mixture_of_other_formulas": [{"formula": "Y2C", "space_group": "R-3m", "share_of_atoms": 0.3, "formation_energy_eV_per_atom": -0.418, "structure_is_from": "the Materials Project"}, {"formula": "YZn2", "space_group": "Imma", "share_of_atoms": 0.3, "formation_energy_eV_per_atom": -0.453, "structure_is_by_analogy": true}, {"formula": "Y3CrC3", "space_group": "Cmcm", "share_of_atoms": 0.233, "formation_energy_eV_per_atom": -0.421, "structure_is_from": "Alexandria"}, {"formula": "Cr", "share_of_atoms": 0.167}], "energy_above_that_mixture_meV_per_atom": 18}, "structure": {"cell": {"a": 4.991, "c": 3.889}, "sites": [["Y", "2e", 0, 0.5, 0.5], ["Cr", "1a", 0, 0, 0], ["Zn", "1c", 0.5, 0.5, 0], ["C", "1b", 0, 0, 0.5]], "relaxed_in": "r²SCAN", "before_relaxation": {"source": "a calculated one from the Alexandria database", "space_group": "P4/mmm", "cell": {"a": 4.992, "c": 3.873}, "sites": [["Y", "2e", 0, 0.5, 0.5], ["Cr", "1a", 0, 0, 0], ["Zn", "1c", 0.5, 0.5, 0], ["C", "1b", 0, 0, 0.5]]}}, "notes_on_the_results": {"notes": ["The formation energy is relative to hcp Y (ferromagnetic in r²SCAN, unlike the real metal; the moments lower that metal by about 40 meV per Y atom), antiferromagnetic bcc Cr, hcp Zn and graphite."]}, "run_times": {"relaxation_and_ground_state": ["The learned potential PET-OMat, first guess at the structure, which DFT may not use (5 atoms): 8 s on 4 vCPUs (AMD EPYC).", "r²SCAN single point, 11 runs: from 7 s (5 atoms, 96 k-points, spin-polarised) to 24 s (10 atoms, 224 k-points, spin-polarised, light settings) on 4 vCPUs (AMD EPYC), summing to 2.8 min.", "r²SCAN single point, 3 runs (spin-polarised): from 11 s (10 atoms, 448 k-points) to 17 s (20 atoms, 112 k-points, light settings) on 16 vCPUs (AMD EPYC), summing to 43 s.", "r²SCAN relaxation (5 atoms, 384 k-points, spin-polarised, 5 steps): 19 s on 4 vCPUs (AMD EPYC).", "r²SCAN relaxation (10 atoms, 192 k-points, spin-polarised, 5 steps): 14 s on 16 vCPUs (AMD EPYC).", "r²SCAN single point with band energies (5 atoms, 882 k-points, bands at 228 k-points, spin-polarised): 9 s on 16 vCPUs (AMD EPYC).", "Together these used 30 vCPU-minutes."]}}